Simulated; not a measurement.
{"formula": "AgAu6Zn6", "space_group": "P6/mmm", "property": "optical response and colour of a metal", "method": {"name": "r²SCAN", "program": "dft", "known_error": "In our tests on 21 metals, its reflectance near 633 nm missed the measured one by 4 percentage points in the median, but by 19 to 28 in copper, TiN and AuAl₂, and in an earlier test by 38 in VN."}, "notes": ["The spectrum is that of independent particles, without local fields or spin–orbit coupling. The free electrons' damping isn't calculated, but taken as 0.1 eV. The transitions between bands are smeared by 0.1 eV, and their lifetimes, which would smooth peaks and dips, are left out.", "A reflectance is a flat surface's at normal incidence, and the colour is that of its mirror reflection in daylight. They and ε are means over polarisations. The film is free-standing and has that mean ε, and the sunlight is AM1.5G. The sphere is far smaller than the wavelength, and a value for a range is a mean over photon energy.", "r²SCAN puts the filled d bands of Au too high, so any transitions from them begin too low, in a true metal by some tenths of an eV.", "The lowest plasmon is taken as the first energy at which ε₁ rises through zero with an ε₂ under 2, or under 5 if that zero is sharp."], "structure": {"cell": {"a": 5.234, "c": 8.884}, "sites": [["Ag", "1a", 0, 0, 0], ["Au", "2c", "1/3", "2/3", 0], ["Au", "2d", "1/3", "2/3", 0.5], ["Au", "2e", 0, 0, 0.337], ["Zn", "6i", 0.5, 0, 0.2475]], "relaxed_in": "r²SCAN", "starting_structure": "a calculated one from the Alexandria database"}, "values": {"unscreened_plasma_energy_of_free_electrons_eV": 6.71, "least_unscreened_plasma_energy_over_polarisations_eV": 6.36, "polarisation_of_plasmon_and_onset": "along c", "lowest_plasmon_eV": null, "interband_onset_eV": null, "reflectance_percent": {"450 nm": 67, "550 nm": 74, "633 nm": 77, "650 nm": 77}, "permittivity_at_633_nm": {"ε1": -20, "ε2": 19}, "interband_ε2": {"0.5 eV": 93, "0.75 eV": 51, "1 eV": 47, "1.25 eV": 26, "1.5 eV": 26, "2 eV": 17, "3 eV": 8.8, "5 eV": 4.0}, "plasmonic_quality_−ε1/ε2_at_633_nm": 1.1, "colour_CIELAB": {"L*": 89, "a*": 1, "b*": 5, "C*": 5}, "sunlight_absorbed_by_an_opaque_piece_percent": 23, "daylight_through_a_10_nm_film_percent": 24, "width_of_hyperbolic_range_eV": 0.0, "absorption_of_a_small_sphere_in_water_um2_per_um3": {"400 to 700 nm": 15, "700 to 1350 nm": 2.9}, "mean_interband_ε2_from_800_to_2500_nm": 44}, "ground_state": {"method": "r²SCAN", "program": "dft", "energy_above_hull_meV_per_atom": 62, "magnetic_order": "none"}, "notes_on_the_results": {"notes": ["The free electrons' plasma energy is 6.71 eV (6.4 across c and 7.4 along c). The plasmon is given for light polarised along c, where the crystal conducts best. That polarisation's ε₁ first rises through zero at 7.86 eV, but with an ε₂ of 2.6 that is too damped to count as a plasmon. With such a loss a zero counts only if its width is under a fifth of its energy, and this one's width is 4.54 eV. That polarisation has no plasmon up to 22 eV.", "For light polarised along c, the ε₂ of the transitions between bands is already over 1 at 0.3 eV, the lowest energy that is looked at, so no onset is given.", "The absorption of a small sphere of it in water has no strong, clear peak between 0.5 and 5 eV, but rises to 109 μm² per μm³ by 5 eV. The sphere's plasmon needs ε₁ near −3.5 and a small ε₂.", "From 7.87 eV to 8 eV, the highest that is looked at, ε₁ is negative for one polarisation and positive for another. But to count as hyperbolic it has to be larger in size than ε₂ in both, and no such range is 0.05 eV wide. Within that stretch it comes nearest at 7.99 eV, where ε is −0.16 + 2.8i across c and 0.12 + 2.7i along c."]}, "run_times": {"this_property": ["r²SCAN single point with independent-particle optics (13 atoms, 405 k-points, 168 bands, k·p interpolation between the k-points): 2.1 min on 4 vCPUs (Intel Xeon)."]}}